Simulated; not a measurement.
{"formula": "KV6O11", "space_group": "P2_1", "property": "orbital make-up of the electronic states", "method": {"name": "r²SCAN+U (U = 1 eV on V), with Löwdin's projections of the states", "program": "our DFT code", "known_error": "In our tests on eleven compounds of Cr to Ni, VASP's U, which acts on other orbitals than our DFT code's, gave the d states 1 to 9 points more of the valence edge, in one made the lowest empty state another band's, and moved the d states' centre up by up to 0.4 eV and the anion's p down by up to 0.6 in the five where those were compared, while another choice of orbitals often changes a share by 10 to 60% of itself."}, "notes": ["Our DFT code projects the states on free atoms' orbitals, made orthogonal by Löwdin's method, and our own script averages over energy, so counts and shares are approximate.", "A shell's centre is the mean energy of the middle 80% of its filled states, over all its element's atoms, and its marks are the means around their 10% and 90% points. Its count includes its share of the bonds, so a formally empty shell has one too.", "What a shell has below the lowest energy that is counted, as in the 2s bands of N, O and F, is left out, so its count can be short.", "Energies are from the valence-band top, and states are counted down to −12 eV, or −17 for K 3p. A shell may have gaps between its marks, so its centre is a mean and needn't be a level. Weight in a distant band can pull a mark far out, and the centre too.", "The U lowers the filled states of the shell that it acts on and raises the empty ones, so these figures depend on its size.", "The shares of the highest filled and the lowest empty state are means over any states that are degenerate with them. Those within 0.3 eV can differ, since a flatter band nearby can outweigh that state.", "The rest of the states lies in shells that aren't named, such as most elements' outer s, or in no orbital, as between the atoms. Most metals' empty p shells aren't projected on, so their neighbours' counts and shares take in part of that weight.", "The remaining notes are on the crystal's structure and ground state.", "In our tests on oxides, the gap in r²SCAN with a U missed measured ones by 0.5 eV on average, and was about as often too wide as too narrow.", "r²SCAN+U can choose the wrong magnetic order, or give one to a crystal that really has none.", "With a U, an order of the d orbitals can distort a crystal far more than it really does."], "caution": "The crystal's structure or ground state is in some doubt; see the notes after the results.", "values": {"filled_shells": {"K 3p": {"electrons_per_atom": 6.0, "centre_eV": -12.95, "lower_mark_eV": -13.0, "upper_mark_eV": -12.9}, "V 3d": {"electrons_per_atom": 3.0, "centre_eV": -3.38, "lower_mark_eV": -6.4, "upper_mark_eV": -0.4}, "O 2p": {"electrons_per_atom": 4.9, "centre_eV": -4.56, "lower_mark_eV": -6.4, "upper_mark_eV": -2.7}}, "shares_within_0.3_eV_of_the_valence_band_top_percent": {"V 3d": 74, "O 2p": 24, "the rest": 2}, "shares_within_0.3_eV_of_the_conduction_band_bottom_percent": {"V 3d": 85, "O 2p": 13, "the rest": 2}, "shares_of_the_highest_filled_state_percent": {"V 3d": 68, "O 2p": 30, "the rest": 2}, "shares_of_the_lowest_empty_state_percent": {"V 3d": 88, "O 2p": 11, "the rest": 1}, "other_spins_edge_below_the_valence_band_top_eV": 2.19, "other_spins_edge_above_the_conduction_band_bottom_eV": 0.78, "top_and_bottom_have_opposite_spins": false}, "structure": {"cell": {"a": 5.724, "b": 13.165, "c": 5.804, "beta": 119.03}, "sites": [["K", "2a", 0.1682, 0, 0.3344], ["V", "2a", 0.0032, 0.2503, 0.4933], ["V", "2a", 0.0072, 0.7521, 0.0138], ["V", "2a", 0.167, 0.5018, 0.3343], ["V", "2a", 0.486, 0.2505, 0.4914], ["V", "2a", 0.4979, 0.6056, 0.9962], ["V", "2a", 0.4981, 0.8977, 0.9989], ["O", "2a", 0.1509, 0.673, 0.8322], ["O", "2a", 0.1619, 0.3259, 0.8343], ["O", "2a", 0.1624, 0.3399, 0.3161], ["O", "2a", 0.1697, 0.6632, 0.3304], ["O", "2a", 0.1997, 0.0003, 0.8559], ["O", "2a", 0.3225, 0.1733, 0.169], ["O", "2a", 0.325, 0.8262, 0.6435], ["O", "2a", 0.3323, 0.8258, 0.1691], ["O", "2a", 0.3338, 0.172, 0.6564], ["O", "2a", 0.3377, 0.4991, 0.6749], ["O", "2a", 0.3439, 0.5001, 0.1431]], "relaxed_in": "r²SCAN+U (U = 1 eV on V)", "starting_structure": "a calculated one from the Materials Project"}, "ground_state": {"method": "r²SCAN+U", "program": "our DFT code", "energy_above_hull_meV_per_atom": 10, "magnetic_order": "ferromagnetic"}, "notes_on_the_results": {"notes": ["The highest energy at which K 3p holds most of the states is −12.87 eV, and the next band begins 5.20 eV above that.", "The remaining notes are on the crystal's structure and ground state.", "The crystal's structure is within 0.1 Å of space group Cmc2_1.", "The crystal's relaxation began in space group P6_3/mmc with 36 atoms in the primitive cell, and didn't keep that symmetry.", "The electrons with a U may settle in several states, and this is the lowest that a search found in this cell."]}, "run_times": {"this_property": ["Our DFT code, r²SCAN+U single point with density of states (36 atoms, 108 k-points, 605-point k-mesh for the density of states, spin-polarised): 10 min on 16 vCPUs (AMD EPYC)."]}}